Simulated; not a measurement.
{"formula": "Cs2Ac2USe6", "space_group": "C2/m", "property": "relaxed structure and formation energy", "method": {"name": "r²SCAN+rVV10", "program": "dft", "known_error": "On compounds of Pa to Cm in our tests, with or without rVV10, it missed over 50 measured formation enthalpies by 0.07 to 0.08 eV per atom and 147 volumes by 2.2% on average."}, "notes": ["A learned potential took the relaxation's first steps, and DFT finished it. No distortion of lower symmetry was looked for, except any that an order of spins or orbitals brings, so the crystal may be unstable against one.", "The values with spin–orbit coupling rest on a further run, with no atom moved and the spins started along c. All the others leave it out. With Pa to Cm we haven't tested the coupling's effect on the formation energy against measurement, and it can differ much between functionals and between programs.", "The hull is built from a list of measured and predicted phases of these elements, in the same method. Most of those were relaxed by a learned potential and then loosely by DFT, which in a few left the potential's cell as it was.", "In our tests the cohesive energies of Th to Cm missed by up to 1 eV per atom.", "A label such as Se1 counts that element's sites, in the structure's order.", "The formation energy is relative to bcc Cs, fcc Ac, α-U and trigonal Se.", "Our list of phases has no other structure of this formula, so none was compared.", "A partly filled 5f shell has several states in r²SCAN, and a calculation can end in one that is up to 0.1 eV per atom above the lowest, with another gap and another ranking of the magnetic orders.", "The moments on uranium are the spins alone, without the orbital moment, which opposes the spin and is usually as large or larger. The real moments on uranium, and their order, may be quite different, or they may vanish.", "Actinium and uranium have no stable isotopes, so this crystal is radioactive.", "r²SCAN+rVV10 can choose the wrong magnetic order, or give one to a crystal that really has none."], "caution": "Some of these results are doubtful; see the notes after them.", "values": {"formation_energy_eV_per_atom": -1.918, "energy_above_hull_meV_per_atom": 52, "cohesive_energy_eV_per_atom": 4.78, "band_gap_eV": 0.83, "gap_is_direct": false, "least_direct_gap_eV": 0.87, "density_g_per_cm3": 5.49, "volume_Å3_per_atom": 39.35, "magnetic_order": "ferromagnetic", "kind_of_order_is_decided_in_this_method": false, "net_moment_μB_per_formula_unit": 2.0, "formation_energy_with_spin_orbit_eV_per_atom": -1.922, "band_gap_with_spin_orbit_eV": 0.85, "dimensions_of_bonding": 3, "is_polar": false, "nearest_neighbours_Å": {"U–Se": 2.85, "Ac–Se": 3.1, "Cs–Se": 3.63}, "neighbours": {"Cs": "6 Se (4 at 3.63 and 2 at 3.73 Å)", "Ac": "6 Se (2 at 3.10, 2 at 3.11 and 2 at 3.12 Å) [AcSe₆ octahedron, angles 80 to 97°]", "U": "6 Se (2 at 2.85 and 4 at 2.88 Å) [USe₆ octahedron]", "Se1": "1 U at 2.85 Å, 2 Ac at 3.11 Å and 2 Cs at 3.63 Å", "Se2": "1 U at 2.88 Å, 2 Ac at 3.10 and 3.12 Å and 2 Cs at 3.63 and 3.73 Å"}, "lowest_mixture_of_other_formulas": [{"formula": "CsAcSe2", "space_group": "R-3m", "share_of_atoms": 0.485, "formation_energy_eV_per_atom": -2.103, "structure_is_from": "Alexandria"}, {"formula": "Cs2U2Se5", "space_group": "Cmce", "share_of_atoms": 0.273, "formation_energy_eV_per_atom": -1.59, "structure_is_from": "Alexandria"}, {"formula": "Ac2USe5", "space_group": "Pnma", "share_of_atoms": 0.242, "formation_energy_eV_per_atom": -2.131, "structure_is_by_analogy": true}], "energy_above_that_mixture_meV_per_atom": 52}, "structure": {"cell": {"a": 7.74, "b": 13.252, "c": 8.837, "beta": 107.23}, "sites": [["Cs", "4g", 0, 0.1718, 0], ["Ac", "4h", 0, 0.3339, 0.5], ["U", "2c", 0, 0, 0.5], ["Se", "4i", 0.2408, 0, 0.3102], ["Se", "8j", 0.2201, 0.1557, 0.6905]], "relaxed_in": "r²SCAN+rVV10", "before_relaxation": {"source": "a calculated one from the Alexandria database", "space_group": "C2/m", "cell": {"a": 7.823, "b": 13.359, "c": 8.944, "beta": 107.09}, "sites": [["Cs", "4g", 0, 0.1707, 0], ["Ac", "4h", 0, 0.3341, 0.5], ["U", "2c", 0, 0, 0.5], ["Se", "4i", 0.2424, 0, 0.3142], ["Se", "8j", 0.2177, 0.1557, 0.686]]}}, "notes_on_the_results": {"notes": ["Through its 6 Se, Ac shares edges with 3 Ac and 3 U. Through its 6 Se, U shares edges with 6 Ac. That count leaves out Cs.", "The magnetic order is undecided, since the lowest states are too close to rank with confidence. The spins lie 7.7 Å or more apart and hardly couple, so they would be paramagnetic at all but the lowest temperatures.", "The gap depends on the order: in r²SCAN+rVV10 and on the same k-points, another state, with opposed spins and no net moment, has a gap that is 0.05 eV wider.", "The band gap is indirect, from a point near k = (0.71, 0, −0.42) to a point near k = (0.42, 0, 0.33). Both edges of the gap belong to the majority spin. The least direct gap within one spin lies at a point near k = (0.52, 0.05, −0.67). r²SCAN puts the filled 5f levels of uranium too high and the empty ones too low, so the real gap may be much wider than r²SCAN's. Here k is in the reciprocal axes of the conventional cell."]}, "run_times": {"relaxation_and_ground_state": ["The learned potential PET-OMat, first guess at the structure, which DFT may not use (11 atoms): 6 s on 4 vCPUs (AMD EPYC).", "r²SCAN+rVV10 single point, 2 runs (11 atoms): 34 s (48 k-points, light settings) and 2.3 min (3×3×3 k-mesh, spin-polarised) on 4 vCPUs (Intel Xeon).", "r²SCAN+rVV10 single point, 9 runs (spin-polarised): from 31 s (11 atoms, 4×4×4 k-mesh, light settings) to 2.2 min (22 atoms, 24 k-points, light settings) on 16 vCPUs (Intel Xeon), summing to 11 min.", "r²SCAN+rVV10 relaxation, 4 runs (spin-polarised): from 2.5 min (11 atoms, 96 k-points, 2 steps) to 13 min (22 atoms, 48 k-points, 2 steps) on 16 vCPUs (Intel Xeon), summing to 24 min.", "r²SCAN+rVV10 single point with band energies, 4 runs (11 atoms, spin-polarised): from 53 s (30 k-points, bands at 16 k-points) to 2.1 min (96 k-points, bands at 66 k-points) on 16 vCPUs (Intel Xeon), summing to 6.5 min.", "r²SCAN+rVV10+SOC single point with band energies (11 atoms, 30 k-points, bands at 16 k-points): 6.2 min on 16 vCPUs (Intel Xeon).", "Together these used 13 vCPU-hours."]}}